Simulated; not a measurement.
{"formula": "Rb2H2Se", "space_group": "C2/c", "property": "effective masses", "method": {"name": "r²SCAN+rVV10 without spin–orbit coupling or phonons, as the bare bands' conductivity masses, averaged over each edge's carriers at 300 K", "program": "The DFT code and BoltzTraP2 26.3.1", "known_error": "We have no test on bands as narrow as its holes', whose masses depend strongly on the functional, and whose real carriers often hop as small polarons, while in our tests the electrons' masses of 12 semiconductors were 8% off HSE06's."}, "notes": ["A carrier's mass is the harmonic mean over directions.", "The distance to the next band is the least at one k-point, among the states within 0.1 eV of the edge.", "Coordinates of k are in the reciprocal axes of the conventional cell.", "The remaining notes are on the crystal's structure and ground state.", "The gap in r²SCAN+rVV10 is typically 20 to 30% too narrow, by our tests."], "caution": "Some of these results are doubtful; see the notes after them.", "structure": {"cell": {"a": 9.917, "b": 5.6, "c": 9.742, "beta": 111.01}, "sites": [["Rb", "8f", 0.127, 0.2312, 0.1276], ["H", "8f", 0.2223, 0.2972, 0.482], ["Se", "4e", 0, 0.7254, 0.25]], "relaxed_in": "r²SCAN+rVV10", "starting_structure": "a calculated one from the Alexandria database"}, "values": {"electron_mass_mₑ": 0.7, "electron_masses_by_direction_mₑ": {"along b": 0.6, "at 5° from [101]": 0.66, "at 6° from [10−1]": 0.89}, "electron_density_of_states_mass_mₑ": 1.8, "effective_density_of_conduction_states_at_300_K_per_cm3": 6.2e+19, "conduction_bottom_at": "near k = (0.22, 0.22, 0.17)", "distance_to_the_next_conduction_band_eV": 0.27, "hole_mass_mₑ": 4.8, "hole_masses_by_direction_mₑ": {"at 2° from a": 4.3, "along b": 4.7, "at 2° from the normal to the ab plane": 5.6}, "hole_density_of_states_mass_mₑ": 11, "effective_density_of_valence_states_at_300_K_per_cm3": 9.1e+20, "valence_top_at": "near k = (0.78, 0.23, −0.24)", "distance_to_the_next_valence_band_eV": 0.0}, "ground_state": {"method": "r²SCAN+rVV10", "program": "dft", "energy_above_hull_meV_per_atom": 0, "magnetic_order": "none"}, "notes_on_the_results": {"notes": ["A check of the slopes at some points suggests that the interpolation makes the holes about 11% too heavy."]}, "run_times": {"this_property": ["r²SCAN+rVV10 single point with band energies, 5 runs (10 atoms, 32 k-points): from 5 s (bands at 69 k-points) to 9 s (bands at 320 k-points) on 16 vCPUs (AMD EPYC), summing to 37 s.", "r²SCAN+rVV10 single point with band energies (10 atoms, 32 k-points, bands at 2 k-points): 8 s on 4 vCPUs (Intel Xeon).", "BoltzTraP2, band interpolation and Boltzmann transport (10 atoms, 8 bands, 587 irreducible k-points): 9 s on 4 vCPUs (Intel Xeon).", "Together these used 11 vCPU-minutes."]}}